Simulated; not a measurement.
{"formula": "TlPbYCl6", "space_group": "P-31c", "property": "spin–orbit splittings at the band edges", "method": {"name": "r²SCAN with spin–orbit coupling", "program": "dft", "known_error": "In our tests on 11 semiconductors with no atom heavier than tellurium, r²SCAN's split-off energies were typically 5% under the measured ones (in Carrier and Wei, arXiv:cond-mat/0403409), while its gaps are usually too narrow, and its spin splittings have had only one test against measurement (Sakano et al., arXiv:1205.3005)."}, "notes": ["The bands, and so the gap, were made self-consistent with spin–orbit coupling, with no atom moved.", "The crystal has an inversion, which with time reversal keeps every level twofold, so no band's spins are split.", "The ground state's gap with the coupling is from another run, whose band edges were sought in another way.", "Coordinates of k are in the reciprocal axes of the conventional cell.", "The remaining notes are on the crystal's structure and ground state.", "The gap of a halide in r²SCAN+rVV10 is typically 25 to 35% too narrow, by our tests.", "With spin–orbit coupling a gap in r²SCAN+rVV10 is usually too narrow, so it needn't be nearer the real one than the gap without."], "structure": {"cell": {"a": 7.288, "c": 12.674}, "sites": [["Tl", "2b", 0, 0, 0], ["Pb", "2c", "1/3", "2/3", 0.25], ["Y", "2d", "2/3", "1/3", 0.25], ["Cl", "12i", 0.0252, 0.3822, 0.6303]], "relaxed_in": "r²SCAN+rVV10", "starting_structure": "a calculated one from the Alexandria database"}, "values": {"r²SCAN_gap_without_the_coupling_eV": 4.47, "r²SCAN_gap_with_the_coupling_eV": 3.69, "valence_top_at": "Γ", "conduction_bottom_at": "near k = (0.33, 0.33, 0.25)", "valence_spin_splitting_meV": 0, "valence_spin_splitting_coefficient_α_eV_Å": 0, "conduction_spin_splitting_meV": 0, "conduction_spin_splitting_coefficient_α_eV_Å": 0}, "ground_state": {"method": "r²SCAN+rVV10", "program": "dft", "energy_above_hull_meV_per_atom": 56, "magnetic_order": "none"}, "notes_on_the_results": {"notes": ["Without the coupling, neither edge is a threefold level that lies clear of the other bands, so no split-off energy is given."]}, "run_times": {"this_property": ["r²SCAN single point, 2 runs (18 atoms): 14 s (32 k-points) and 22 s (75 k-points) on 4 vCPUs (Intel Xeon).", "r²SCAN single point with band energies (18 atoms, 32 k-points, bands at 24 k-points): 5 s on 16 vCPUs (AMD EPYC).", "r²SCAN single point with band energies (18 atoms, 32 k-points, bands at 3 k-points): 19 s on 4 vCPUs (Intel Xeon).", "r²SCAN+SOC single point with band energies (18 atoms, 32 k-points, with a search for the band edges over many further k-points): 17 s on 16 vCPUs (AMD EPYC).", "Together these used 9.5 vCPU-minutes."]}}